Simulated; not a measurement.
{"formula": "Ta5Ga3", "space_group": "I4/mcm", "property": "electric field gradients and quadrupole couplings", "method": {"name": "r²SCAN", "program": "dft", "known_error": "In our tests on 74 crystals, 83 quadrupole couplings of various elements lay typically 10% from the measured ones, and within 25% four times in five, though small ones can be far off."}, "notes": ["The gradients are for atoms at rest. Vzz is the tensor's principal value of largest size. A coupling is the size of eQVzz/h, for the isotope's tabulated quadrupole moment Q (Stone, IAEA, INDC(NDS)-0833, 2021). A site's number counts its element's sites in the structure's order.", "Spin–orbit coupling is left out, which can move the gradients at and beside Ta. In our tests it moved some heavy elements' by next to nothing, and Bi's in Bi₂Se₃ by over half."], "caution": "Some of these results are doubtful; see the notes after them.", "structure": {"cell": {"a": 6.708, "c": 11.825}, "sites": [["Ta", "4c", 0, 0, 0], ["Ta", "16l", 0.1626, 0.6626, 0.1551], ["Ga", "4a", 0, 0, 0.25], ["Ga", "8h", 0.3666, 0.8666, 0]], "relaxed_in": "r²SCAN", "starting_structure": "a calculated one from the Materials Project"}, "values": {"sites": {"Ta1": {"Vzz_1e21_V_per_m2": 19.1, "asymmetry": 0.0, "isotope": "181Ta", "quadrupole_coupling_size_MHz": 1467, "highest_NQR_line_MHz": 314}, "Ta2": {"Vzz_1e21_V_per_m2": -7.11, "asymmetry": 0.77, "isotope": "181Ta", "quadrupole_coupling_size_MHz": 545, "highest_NQR_line_MHz": 109}, "Ga1": {"Vzz_1e21_V_per_m2": 1.88, "asymmetry": 0.0, "Vzz_axis": "along c (towards a neighbouring Ta)", "isotope": "69Ga", "quadrupole_coupling_size_MHz": 7.78, "highest_NQR_line_MHz": 3.89}, "Ga2": {"Vzz_1e21_V_per_m2": -5.17, "asymmetry": 0.61, "Vzz_axis": "at right angles to c", "isotope": "69Ga", "quadrupole_coupling_size_MHz": 21.4, "highest_NQR_line_MHz": 11.3}}}, "ground_state": {"method": "r²SCAN", "program": "dft", "energy_above_hull_meV_per_atom": 18, "magnetic_order": "none"}, "notes_on_the_results": {"notes": ["By Löwdin's projections, Ga1's p orbital along the axis of Vzz holds 0.90 electrons, and the two across it 0.89 each on average; Ga2's p orbital along the axis of Vzz holds 0.93 electrons, and the two across it 0.83 each on average. These counts move charge from anions to cations, so they compare only between sites with like neighbours, and to about 0.03 electron. In our tests an imbalance of under 0.2 electron followed the gradient poorly.", "At Ta1 and Ta2, a coarser mesh of k-points may change the gradient by up to a quarter, or by 0.04 × 10²¹ V/m² where it is small."]}, "run_times": {"this_property": ["r²SCAN single point with electric field gradients, 2 runs (16 atoms): 12 s (432 k-points) and 15 s (800 k-points) on 16 vCPUs (AMD EPYC).", "r²SCAN single point (16 atoms, 432 k-points): 15 s on 16 vCPUs (AMD EPYC).", "Together these used 11 vCPU-minutes."]}}